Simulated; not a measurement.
{"formula": "Co2Ni3Pt3", "space_group": "Pmmm", "property": "orbital make-up of the electronic states", "method": {"name": "r²SCAN, with Löwdin's projections of the states", "program": "our DFT code", "known_error": "In our tests on 61 crystals, our DFT code and VASP agreed within 0.05 eV on a centre and 1 point on a share nine times in ten, but another choice of orbitals often changes a share by 10 to 60% of itself, and typically moves a centre by 0.1 eV, or by 0.3 for an early metal's d and 0.7 for a metal's p."}, "notes": ["Our DFT code projects the states on free atoms' orbitals, made orthogonal by Löwdin's method, and our own script averages over energy, so counts and shares are approximate.", "A shell's centre is the mean energy of the middle 80% of its filled states, over all its element's atoms, and its marks are the means around their 10% and 90% points. Its count includes its share of the bonds, so a formally empty shell has one too.", "Energies are from the Fermi level, and states are counted down to −12 eV. A shell may have gaps between its marks, so its centre is a mean and needn't be a level. Weight in a distant band can pull a mark far out, and the centre too.", "Densities of states are of both spins, and are converged to about 5%, except beside narrow peaks and in dips. Those at the Fermi level are averaged over about 0.1 eV, so beside a steep edge they take in its tail.", "The rest of the states lies in shells that aren't named, such as most elements' outer s, or in no orbital, as between the atoms. Most metals' empty p shells aren't projected on, so their neighbours' counts and shares take in part of that weight.", "These states are calculated without spin–orbit coupling, which would split Pt 5d.", "The remaining notes are on the crystal's structure and ground state.", "r²SCAN puts the magnetic metals Cr, Fe and Co too low in energy beside many of their compounds, so one that has been made can seem unstable, most of all where that element is among its competing phases.", "r²SCAN can give a metal moments that are too large, or that the real one lacks, and can choose the wrong order."], "structure": {"cell": {"a": 3.62, "b": 3.742, "c": 7.49}, "sites": [["Co", "2q", 0, 0, 0.2408], ["Ni", "1b", 0.5, 0, 0], ["Ni", "1e", 0, 0.5, 0], ["Ni", "1g", 0, 0.5, 0.5], ["Pt", "1d", 0.5, 0, 0.5], ["Pt", "2t", 0.5, 0.5, 0.2399]], "relaxed_in": "r²SCAN", "starting_structure": "a calculated one from the Alexandria database"}, "values": {"filled_shells": {"Co 3d": {"electrons_per_atom": 7.6, "centre_eV": -2.73, "lower_mark_eV": -5.1, "upper_mark_eV": -0.6}, "Ni 3d": {"electrons_per_atom": 8.7, "centre_eV": -2.22, "lower_mark_eV": -4.5, "upper_mark_eV": -0.8}, "Pt 5d": {"electrons_per_atom": 9.0, "centre_eV": -3.85, "lower_mark_eV": -6.0, "upper_mark_eV": -1.1}}, "states_at_the_fermi_level_per_eV_per_atom": 0.83, "mean_states_per_eV_per_atom_in_ranges_from_the_fermi_level": {"−1.5 to 0 eV": 1.42, "−0.3 to 0 eV": 0.88, "0 to 0.3 eV": 0.81, "0 to 1.5 eV": 0.77}, "shares_at_the_fermi_level_percent": {"Ni 3d": 37, "Co 3d": 32, "Pt 5d": 19, "the rest": 11}, "states_at_the_fermi_level_per_eV_per_atom_of_its_element": {"Co 3d": 1.06, "Ni 3d": 0.83, "Pt 5d": 0.43}}, "ground_state": {"method": "r²SCAN", "program": "our DFT code", "energy_above_hull_meV_per_atom": 16, "magnetic_order": "ferromagnetic"}, "notes_on_the_results": {"notes": ["Within 1.5 eV of the Fermi level the density of states, per eV and atom and averaged over about 0.1 eV, is highest (2.36) at the lower end of that range. Within 1.5 eV of the Fermi level it is lowest (0.39) at the upper end of that range.", "The remaining notes are on the crystal's structure and ground state.", "Another structure of this formula, one from Alexandria in space group Immm, lies 5 meV per atom below the crystal."]}, "run_times": {"this_property": ["Our DFT code, r²SCAN single point with density of states (8 atoms, 900 k-points, 2,916-point k-mesh for the density of states, spin-polarised): 2.8 min on 16 vCPUs (Intel Xeon)."]}}